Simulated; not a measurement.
{"formula": "SrZnOSe", "space_group": "P6_3mc", "property": "band gap", "method": {"name": "HSE06, without phonons or spin–orbit coupling, but for the values that name the coupling", "program": "dft", "known_error": "In our tests on 150 semiconductors to which it gave 1 to 4 eV, HSE06 missed the measured gap by 0.3 eV on average, and was up to about 1 eV too narrow in ionic ones."}, "notes": ["The change that spin–orbit coupling makes to the gap is from HSE06 made self-consistent with it.", "In our tests on 16 gaps under 4 eV, HSE06 with the coupling was 0.2 eV narrower than measured on average, and it can be 1 eV narrower in an ionic crystal."], "structure": {"cell": {"a": 4.02, "c": 11.805}, "sites": [["Sr", "2b", "1/3", "2/3", 0], ["Zn", "2a", 0, 0, 0.2187], ["O", "2a", 0, 0, 0.0588], ["Se", "2b", "1/3", "2/3", 0.2977]], "relaxed_in": "r²SCAN", "starting_structure": "a calculated one, made by putting other elements into a structure from the Materials Project or the Crystallography Open Database and relaxing it with the learned potential PET-OMat"}, "values": {"band_gap_eV": 3.19, "gap_type": "direct", "valence_top_at": "Γ", "conduction_bottom_at": "Γ", "least_direct_gap_eV": 3.19, "band_gap_with_spin_orbit_eV": 3.06, "least_direct_gap_with_spin_orbit_eV": 3.06}, "ground_state": {"method": "r²SCAN", "program": "dft", "energy_above_hull_meV_per_atom": 0, "band_gap_eV": 2.64, "magnetic_order": "none"}, "run_times": {"this_property": ["HSE06 single point (8 atoms, 72 k-points): 19 s on 16 vCPUs (Intel Xeon).", "r²SCAN+SOC single point with band energies (8 atoms, 50 k-points, with a search for the band edges): 43 s on 16 vCPUs (AMD EPYC).", "HSE06+SOC single point (8 atoms, 72 k-points): 2.8 min on 16 vCPUs (AMD EPYC).", "Together these used 61 vCPU-minutes."]}}